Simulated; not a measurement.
{"formula": "NiPt", "space_group": "C2/m", "property": "surface energy and work function", "of": {"face": "(2 0 -1)", "termination": "Ni, with Pt at 0.96 Å beneath it as cut"}, "method": {"name": "r²SCAN on a slab", "program": "dft", "known_error": "In our r²SCAN tests on four faces of Fe and Ni, work functions were 0.25 to 1.0 eV too low, and Fe's mean surface energy matched measurement; other magnets' are untested."}, "notes": ["The slab was started in the crystal's magnetic order, and no other was tried at the face.", "The surface stress is rough: in our test on one face of a metal, it went from 0.8 to 1.9 N/m with the mesh and the thickness.", "The moments are sizes, for each element's outermost atoms, however deep those lie. Each is within a sphere whose radius is about 0.4 of its atom's shortest bond, so a change in that bond at the face changes the value by that alone.", "The cut breaks 39.5 Ni–Pt (2.61 to 2.67 Å), 13.2 Ni–Ni (2.57 Å) and 6.6 Pt–Pt (2.71 Å) bonds per nm², for the two new faces together.", "The slab is bare and stoichiometric. A learned potential (PET-OMat) chose its cut and starting positions, from which r²SCAN relaxed it. A reconstruction may have been missed, and no other thickness was tried.", "The values leave out spin–orbit coupling.", "The remaining notes are on the crystal's structure and ground state.", "r²SCAN can give a metal moments that are too large, or that the real one lacks, and can choose the wrong order."], "caution": "The crystal's structure or ground state is in some doubt; see the notes after the results.", "structure": {"cell": {"a": 8.833, "b": 2.711, "c": 4.484, "beta": 101.89}, "sites": [["Ni", "4i", 0.1307, 0, 0.3702], ["Pt", "4i", 0.3803, 0, 0.146]], "relaxed_in": "r²SCAN", "starting_structure": "a calculated one from the Alexandria database", "slab": {"atoms": 12, "thickness_A": 10.4, "surface_cell": {"a": 2.71, "b": 5.77, "gamma": 76.4}}}, "values": {"surface_energy_J_per_m2": 1.87, "work_function_eV": 4.59, "tensile_surface_stress_averaged_over_directions_N_per_m": 0.1, "outer_atoms_move_out_from_slab_middle_A": {"Ni": -0.22}, "moment_within_spheres_of_topmost_atoms_μB": {"Ni": 1.1, "Pt": 0.39}, "their_moment_within_spheres_in_the_crystal_μB": {"Ni": 0.95, "Pt": 0.39}}, "ground_state": {"method": "r²SCAN", "program": "dft", "energy_above_hull_meV_per_atom": 35, "magnetic_order": "ferromagnetic"}, "notes_on_the_results": {"notes": ["The remaining notes are on the crystal's structure and ground state.", "The crystal lies 35 meV per atom above another structure of this formula, one from the Materials Project in space group P4/mmm."]}, "run_times": {"this_property": ["The learned potential PET-OMat, first guess at the structure, which DFT may not use (4 atoms): 12 s on 4 vCPUs (AMD EPYC).", "The learned potential PET-OMat, screening and relaxations of candidate slabs, 3 runs (at most 96 atoms): from 19 s (1 face) to 89 s (13 faces) on 16 vCPUs, summing to 2.2 min.", "r²SCAN relaxation in a fixed cell, 4 runs (12 atoms, spin-polarised, cell with vacuum): from 34 s (126 k-points, 4 steps) to 49 s (112 k-points, 6 steps) on 16 vCPUs (AMD EPYC), summing to 2.6 min.", "r²SCAN single point, 7 runs (spin-polarised): from 37 s (12 atoms, 260 k-points, cell with vacuum) to 69 s (12 atoms, 240 k-points, cell with vacuum) on 16 vCPUs (AMD EPYC), summing to 5.6 min.", "Together these used 2.8 vCPU-hours.", "These runs were for 4 cuts of its faces together."]}}